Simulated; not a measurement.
{"formula": "Nb2NiSe4S2", "space_group": "C2/m", "property": "relaxed structure and formation energy", "method": {"name": "r²SCAN+rVV10", "program": "dft", "known_error": "On layered crystals in our tests, it missed measured formation enthalpies by 0.08 eV per atom and volumes by 1.9% on average. Its competing phases and elements may have used any of our builds. Put on one zero, their energies agreed within 0.13 meV per atom in nine of ten, but about one magnetic run in fifty ended in another state."}, "notes": ["A learned potential took the relaxation's first steps, and DFT finished it. No distortion of lower symmetry was looked for, except any that an order of spins or orbitals brings, so the crystal may be unstable against one.", "The hull is built from a list of measured and predicted phases of these elements, in the same method. Most of those were relaxed by a learned potential and then loosely by DFT, which in a few left the potential's cell as it was.", "In our tests the cohesive energies of 22 transition metals missed by 0.4 eV per atom on average, and a compound carries its elements' errors in proportion.", "The states at the Fermi level are averaged over about 0.1 eV.", "A label such as Se1 counts that element's sites, in the structure's order.", "The formation energy is relative to ferromagnetic fcc Ni, bcc Nb, trigonal Se and orthorhombic S₈.", "Our list of phases has no other structure of this formula, so none was compared."], "structure": {"cell": {"a": 12.47, "b": 3.351, "c": 10.54, "beta": 120.79}, "sites": [["Ni", "2a", 0, 0, 0], ["Nb", "4i", 0.321, 0, 0.7157], ["Se", "4i", 0.2165, 0, 0.1228], ["Se", "4i", 0.3485, 0, 0.4731], ["S", "4i", 0.01, 0, 0.2136]], "relaxed_in": "r²SCAN+rVV10", "before_relaxation": {"source": "a calculated one from the Open Quantum Materials Database", "space_group": "C2/m", "cell": {"a": 13.264, "b": 3.35, "c": 10.762, "beta": 122.42}, "sites": [["Ni", "2a", 0, 0, 0], ["Nb", "4i", 0.3248, 0, 0.7175], ["Se", "4i", 0.2088, 0, 0.1211], ["Se", "4i", 0.3422, 0, 0.473], ["S", "4i", 0.0138, 0, 0.2144]]}}, "values": {"formation_energy_eV_per_atom": -0.838, "energy_above_hull_meV_per_atom": 42, "cohesive_energy_eV_per_atom": 4.77, "band_gap_eV": 0.0, "states_at_fermi_level_per_eV_per_atom": 0.19, "unenhanced_sommerfeld_coefficient_mJ_per_K2_per_mol_of_atoms": 0.45, "density_g_per_cm3": 5.48, "volume_Å3_per_atom": 21.02, "magnetic_order": "none", "dimensions_of_bonding": 2, "is_polar": false, "nearest_neighbours_Å": {"Ni–S": 2.19, "Ni–Se": 2.32, "Nb–S": 2.49, "Nb–Se": 2.6}, "neighbours": {"Ni": "2 S at 2.19 Å, 2 Se at 2.32 Å and 4 Nb at 3.15 Å [NiS₂Se₂ square]", "Nb": "2 S at 2.49 Å, 5 Se (2 at 2.60, 2 at 2.63 and 1 at 2.75 Å) and 2 Ni at 3.15 Å", "Se1": "1 Ni at 2.32 Å and 2 Nb at 2.60 Å", "Se2": "3 Nb (2 at 2.63 and 1 at 2.75 Å)", "S": "1 Ni at 2.19 Å and 2 Nb at 2.49 Å"}, "shortest_distances_of_other_pairs_Å": {"Ni–Ni": 3.35, "Nb–Nb": 3.35}, "lowest_mixture_of_other_formulas": [{"formula": "NiNb4S8", "space_group": "P6_3/mmc", "share_of_atoms": 0.361, "formation_energy_eV_per_atom": -1.228, "structure_is_from": "the Materials Project"}, {"formula": "NbSe3", "space_group": "P2_1/m", "share_of_atoms": 0.333, "formation_energy_eV_per_atom": -0.801, "structure_is_from": "the Materials Project"}, {"formula": "Nb2Ni3Se8", "space_group": "Pbam", "share_of_atoms": 0.181, "formation_energy_eV_per_atom": -0.701, "structure_is_by_analogy": true}, {"formula": "NiSe2", "space_group": "Pa-3", "share_of_atoms": 0.125, "formation_energy_eV_per_atom": -0.346, "structure_is_from": "the Materials Project"}], "energy_above_that_mixture_meV_per_atom": 42}, "notes_on_the_results": {"notes": ["Through its 2 Se and 2 S, Ni shares edges with 4 Nb. Through its 5 Se and 2 S, Nb shares faces with 2 Nb, and edges with 2 Ni and 2 Nb.", "The strongest bonds, judged by their lengths, form layers, and the shortest contact between those is Se–Se at 3.52 Å.", "No lower state came from starting with parallel or opposed spins.", "It has no gap, as the valence and conduction bands overlap, by at least 0.57 eV."]}, "run_times": {"relaxation_and_ground_state": ["The learned potential PET-OMat, first guess at the structure, which DFT may not use (9 atoms): 12 s on 4 vCPUs (Intel Xeon).", "r²SCAN+rVV10 single point, 2 runs (9 atoms): 14 s (48 k-points, spin-polarised) and 15 s (225 k-points, light settings) on 4 vCPUs (Intel Xeon).", "r²SCAN+rVV10 single point, 9 runs (light settings): from 6 s (9 atoms, 270 k-points) to 29 s (18 atoms, 120 k-points, spin-polarised) on 16 vCPUs (AMD EPYC), summing to 1.9 min.", "r²SCAN+rVV10 relaxation, 3 runs (9 atoms): from 12 s (225 k-points, 2 steps) to 21 s (225 k-points, 9 steps) on 16 vCPUs (AMD EPYC), summing to 52 s.", "r²SCAN+rVV10 single point with band energies, 3 runs (9 atoms, 240 k-points): from 8 s (bands at 21 k-points) to 23 s (bands at 1,103 k-points) on 16 vCPUs (AMD EPYC), summing to 50 s.", "Together these used 61 vCPU-minutes."]}}